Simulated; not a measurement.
{"what": "The passage of one Cr atom through monolayer 1H-MoSe₂ with no defect.", "series": ["Metals through monolayer 1H-MoSe₂ with no defect (the metal changes)", "Cr through openings in monolayer 1H-MoSe₂ (the opening changes)", "Cr through sheets with no defect (the sheet changes)"], "method": "Plane-wave PAW DFT in our DFT code, with a smooth cutoff about 480 eV, Gaussian smearing of 0.01 eV, a dipole correction and a search for lower electronic states at each minimum and top. Structures, and every value that names no other method, are from r²SCAN+rVV10 on Γ alone, at its own lattice constant. The values of HSE06+rVV10, rev-vdW-DF2, RPBE are single points at those structures, and not their own minima or saddles. HSE06's rVV10 has our DFT code's own fitted damping. RPBE has no dispersion. Each value under energies includes the change that r²SCAN+rVV10 gave on a Γ-centred 3×3 k-mesh. The periodic cell is neutral, with one guest, and the sheet free-standing, with no substrate, metal film or field. Energies are static, with no zero-point or thermal terms, and with collinear spin and no spin–orbit coupling.", "search": "The learned potential PET-MAD-S 1.6 proposed the structures: it dropped the atom on up to ten spots of each face (or of one, where they're alike) and put it at 16 random places in the sheet, all within 2.5 Å of the cell's middle, and relaxed 9 ways through, of which 1 had its minima relaxed in DFT. The minima and tops given here were then relaxed in r²SCAN+rVV10, with every atom free and the cell fixed, the tops by a climbing elastic band. The atom was also dropped on any of the usual sites that those lacked in r²SCAN+rVV10 itself. The path is the lowest over all those hops, which may be joined through copies by symmetry. Hops that looked far lower than the highest weren't climbed. No path was tried on which the atom stays behind in place of one of the sheet's, so a lower route may exist. The landings and the path were chosen on the coarser k-mesh. In choosing the deepest minimum, one more within 0.15 eV of the lowest was also compared on the finer one.", "lab_check": "The barriers are unchecked, as we found no measured one for a metal's passage through a known opening. Against related measurements, mostly on supported sheets or bulk crystals, r²SCAN+rVV10 missed two of our marks. Taking a top under the free atom's energy plus 0.3 eV as passable, it gave 4 of 5 reported outcomes (3 of them inferred with DFT's help), but not the only one that was blocked, Au at bilayer silica. For K on graphene it gave a binding 46% (0.46 eV) stronger, and a height just over 7% lower, than those on graphite, against marks of 25% and 7%. It met our marks on 6 bond lengths in graphene's holes (1.2% off on average; 4 are EXAFS fits of N-doped carbon powders) and on adatoms' sites and magnetism (5 of 6 right, but not Co's site).", "known_errors": "The search can miss a lower path or minimum. A second one, with other random starts and twice the effort, moved 5 of 58 random cases' barriers by over 0.1 eV: one down by 0.4 eV (53%), and four up by 8 to 14%. Another learned potential led DFT to a barrier over 0.1 eV lower in 2 of 27 (by 4 to 5%), and to such a deeper minimum in 1 of 28 (by 7% of its binding). Cells about twice as large moved 10 barriers by 0.05 eV on average (1.5% of their mean, but 45% of the smallest), and their binding energies by up to 7%, though the cases that depend most on the k-mesh weren't among them. In 4 cases VASP, on the same structures, differed by up to 0.02 eV in the barrier (at most 8%) and up to 0.13 eV in the binding energy (29% of that one).", "definitions": "A minimum counts if the guest has pulled none of the sheet's atoms from its place, or else only where no other was found. A landing is the lowest such one that an atom dropped from that side relaxed into, which can lie within the sheet, or at which the proposed paths stopped at over 2.2 Å from the middle on that side, if the way from there has the same top. A barrier is the path's top over that landing, so it leaves out the energy to get away again afterwards. The binding energy is the free atom's and the empty sheet's, less that of the deepest minimum that counts, which needn't lie on the path. A height is over the sheet's middle plane, as that lies about the atom. The solid metal is antiferromagnetic bcc Cr.", "empty_sheet": {"cell": "Mo27Se54", "unstrained_lattice_constant_A": 3.304, "faces_are_alike": true, "widest_straight_channel_radius_to_the_nuclei_A": 1.91, "cell_moment_muB": {"r²SCAN+rVV10": 0.0, "HSE06+rVV10": 0.0, "rev-vdW-DF2": 0.0, "RPBE": 0.0}, "highest_filled_and_lowest_empty_level_from_the_upper_vacuum_eV": {"r²SCAN+rVV10": [-5.58, -4.01], "HSE06+rVV10": [-5.81, -3.87]}}, "free_atom_moment_muB": {"r²SCAN+rVV10": 6.0, "HSE06+rVV10": 6.0, "rev-vdW-DF2": 6.0, "RPBE": 6.0}, "outcome": "In r²SCAN+rVV10 the cell's moment is 6 μB at the upper landing and 2 at the top, so the barrier assumes that the spin changes freely on the way.", "energies": {"barrier_from_above_eV": {"r²SCAN+rVV10": 1.87, "HSE06+rVV10": 2.35, "rev-vdW-DF2": 1.15, "RPBE": 1.5}, "binding_energy_eV": {"r²SCAN+rVV10": 1.15, "HSE06+rVV10": 1.03, "rev-vdW-DF2": 1.14, "RPBE": 0.64}, "top_over_the_free_atom_eV": {"r²SCAN+rVV10": 0.71, "HSE06+rVV10": 1.32, "rev-vdW-DF2": 0.0, "RPBE": 0.85}, "deepest_minimum_over_the_solid_metal_eV": {"r²SCAN+rVV10": 2.59}, "top_over_the_solid_metal_eV": {"r²SCAN+rVV10": 4.46}}, "agreement": {"barrier_from_above": "The 4 functionals span 1.20 eV (64% of r²SCAN+rVV10's value), and agree on the sign.", "binding_energy": "The 4 functionals span 0.51 eV (44% of r²SCAN+rVV10's value), and agree on the sign.", "top_over_the_free_atom": "The 4 functionals span 1.32 eV (186% of r²SCAN+rVV10's value), and agree on the sign."}, "rates": {"about": "log₁₀ of the passages a second of an atom at the upper landing, by Arrhenius's law with an assumed, and not calculated, attempt frequency of 10¹³ per second. It leaves out getting away on the far side, and the atom's leaving by easier ways.", "at_100_C": {"r²SCAN+rVV10": -12.3, "HSE06+rVV10": -18.7, "rev-vdW-DF2": -2.5, "RPBE": -7.3, "spread_in_decades": 16.2}, "at_400_C": {"r²SCAN+rVV10": -1.0, "HSE06+rVV10": -4.6, "rev-vdW-DF2": 4.4, "RPBE": 1.8, "spread_in_decades": 9.0}}, "landing_from_above": {"height_A": 3.31, "nearest_neighbours_A": {"Se": [2.56, 2.56, 2.56]}, "guest_hirshfeld_moment_muB": 4.77, "guest_bader_charge_e": 0.59, "largest_move_of_a_sheet_atom_A": 0.08, "cell_moment_muB": {"r²SCAN+rVV10": 6.0, "HSE06+rVV10": 6.0, "rev-vdW-DF2": 6.0, "RPBE": 6.0}, "highest_filled_and_lowest_empty_level_from_the_upper_vacuum_eV": {"r²SCAN+rVV10": [-4.25, -3.93], "HSE06+rVV10": [-4.21, -3.69]}}, "top_of_the_path": {"height_A": 0.82, "nearest_neighbours_A": {"Se": [2.29, 2.46, 2.48, 2.5], "Mo": [2.29, 2.34, 2.77]}, "guest_hirshfeld_moment_muB": 1.89, "guest_bader_charge_e": 0.77, "sheet_bonds_opened": ["Mo–Se from 2.53 to 3.14 Å", "Mo–Se from 2.53 to 3.82 Å"], "largest_move_of_a_sheet_atom_A": 0.93, "cell_moment_muB": {"r²SCAN+rVV10": 2.0, "HSE06+rVV10": 2.0, "rev-vdW-DF2": 2.0, "RPBE": 2.0}, "highest_filled_and_lowest_empty_level_from_the_upper_vacuum_eV": {"r²SCAN+rVV10": [-5.01, -4.58], "HSE06+rVV10": [-5.5, -4.41]}, "energy_of_bending_the_sheet_alone_eV": 4.35}, "path": {"about": "From above to below, in r²SCAN+rVV10, without the finer mesh. Energies count from the landing from above, and the images' include the smearing's entropy.", "steps": [{"minimum_eV": 0.0, "height_A": 3.31, "nearest_neighbours_A": {"Se": [2.56, 2.56, 2.56]}}, {"hop": "climbed", "top_eV": 0.22, "images_height_A": [3.31, 3.41, 3.53, 3.61, 3.65, 3.63, 3.6, 3.53, 3.49], "images_eV": [0.0, 0.05, 0.15, 0.2, 0.22, 0.21, 0.19, 0.15, 0.13], "images_cell_moment_muB": [6.0, 6.0, 6.0, 6.0, 6.0, 6.0, 6.0, 6.0, 6.0]}, {"minimum_eV": 0.13, "height_A": 3.49, "nearest_neighbours_A": {"Se": [2.65, 2.65, 2.65]}}, {"hop": "a copy of another by symmetry", "top_eV": 1.82, "images_height_A": [3.49, 3.41, 3.62, 3.11, 2.22, 1.37, 0.82, -0.0], "images_eV": [0.13, 0.04, 0.21, 0.31, 1.23, 1.04, 1.82, 0.79], "images_cell_moment_muB": [6.0, 6.0, 6.0, 6.0, 4.0, 2.0, 2.0, 2.0], "its_dips_relaxed": [{"minimum_eV": 1.01, "height_A": 1.49, "nearest_neighbours_A": {"Se": [2.2, 2.54, 2.54], "Mo": [2.5, 2.51, 3.12]}}, {"minimum_eV": 0.0, "height_A": 3.31, "nearest_neighbours_A": {"Se": [2.56, 2.56, 2.56]}}]}, {"minimum_eV": 0.79, "height_A": 0.0, "nearest_neighbours_A": {"Mo": [2.34, 2.34, 2.34], "Se": [2.48, 2.48, 2.48, 2.48, 2.48, 2.48]}}, {"hop": "climbed", "top_eV": 1.82, "images_height_A": [0.0, -0.82, -1.37, -2.22, -3.11, -3.62, -3.41, -3.49], "images_eV": [0.79, 1.82, 1.04, 1.23, 0.31, 0.21, 0.04, 0.13], "images_cell_moment_muB": [2.0, 2.0, 2.0, 4.0, 6.0, 6.0, 6.0, 6.0], "its_dips_relaxed": [{"minimum_eV": 1.01, "height_A": -1.49, "nearest_neighbours_A": {"Se": [2.2, 2.54, 2.54], "Mo": [2.5, 2.51, 3.12]}}, {"minimum_eV": 0.0, "height_A": -3.31, "nearest_neighbours_A": {"Se": [2.56, 2.56, 2.56]}}]}, {"minimum_eV": 0.13, "height_A": -3.49, "nearest_neighbours_A": {"Se": [2.65, 2.65, 2.65]}}, {"hop": "climbed", "top_eV": 0.22, "images_height_A": [-3.49, -3.52, -3.59, -3.64, -3.65, -3.62, -3.48, -3.42, -3.31], "images_eV": [0.13, 0.15, 0.19, 0.22, 0.22, 0.2, 0.11, 0.05, 0.0], "images_cell_moment_muB": [6.0, 6.0, 6.0, 6.0, 6.0, 6.0, 6.0, 6.0, 6.0]}, {"minimum_eV": 0.0, "height_A": -3.31, "nearest_neighbours_A": {"Se": [2.56, 2.56, 2.56]}}], "higher_paths_tops_eV": [2.19]}, "structures": {"about": "Cartesian positions in Å, from r²SCAN+rVV10, of the guest and of 24 of the sheet's atoms about its way.", "cell": [[14.866, 8.583, 0.0], [-14.866, 8.583, 0.0], [0.0, 0.0, 17.0]], "empty": ["Mo 3.30 1.91 0.00", "Se -3.30 3.81 1.66", "Se -3.30 3.81 -1.66", "Mo 0.00 1.91 0.00", "Se 1.65 0.95 1.66", "Se 1.65 0.95 -1.66", "Mo -1.65 4.77 0.00", "Se 0.00 3.81 1.66", "Se 0.00 3.81 -1.66", "Mo 0.00 -3.81 0.00", "Mo -1.65 -0.95 0.00", "Se 0.00 -1.91 1.66", "Se 0.00 -1.91 -1.66", "Mo 1.65 -0.95 0.00", "Se 3.30 -1.91 1.66", "Se 3.30 -1.91 -1.66", "Mo -4.96 -0.95 0.00", "Se -3.30 -1.91 1.66", "Se -3.30 -1.91 -1.66", "Se -4.96 0.95 1.66", "Se -4.96 0.95 -1.66", "Mo -3.30 1.91 0.00", "Se -1.65 0.95 1.66", "Se -1.65 0.95 -1.66"], "landing_from_above": ["Cr -1.65 -0.95 3.36", "Mo 3.31 1.91 0.00", "Se -3.31 3.83 1.66", "Se -3.31 3.81 -1.66", "Mo 0.02 1.91 0.01", "Se 1.67 0.97 1.67", "Se 1.65 0.95 -1.65", "Mo -1.65 4.77 0.00", "Se 0.01 3.83 1.66", "Se 0.00 3.81 -1.66", "Mo -0.01 -3.83 0.01", "Mo -1.65 -0.95 0.06", "Se 0.05 -1.94 1.71", "Se -0.01 -1.90 -1.62", "Mo 1.67 -0.94 0.01", "Se 3.32 -1.91 1.66", "Se 3.30 -1.90 -1.66", "Mo -4.97 -0.94 0.01", "Se -3.35 -1.94 1.71", "Se -3.29 -1.90 -1.62", "Se -4.98 0.97 1.67", "Se -4.96 0.95 -1.65", "Mo -3.32 1.91 0.01", "Se -1.65 1.01 1.71", "Se -1.65 0.94 -1.62"], "top_of_the_path": ["Cr -0.57 0.21 1.01", "Mo 3.30 1.93 0.02", "Se -3.34 3.99 1.74", "Se -3.26 3.77 -1.55", "Mo 0.11 2.28 0.15", "Se 1.67 0.95 1.76", "Se 1.59 0.99 -1.55", "Mo -1.61 4.84 0.06", "Se 0.07 4.09 1.80", "Se 0.01 3.94 -1.69", "Mo 0.02 -3.89 -0.07", "Mo -1.71 -1.42 -0.12", "Se 0.03 -2.07 1.72", "Se 0.08 -2.03 -1.76", "Mo 1.69 -1.06 0.01", "Se 3.33 -1.95 1.66", "Se 3.31 -1.91 -1.70", "Mo -4.93 -1.00 0.02", "Se -3.34 -2.07 1.64", "Se -3.44 -2.00 -1.81", "Se -5.00 0.89 1.74", "Se -4.84 0.98 -1.55", "Mo -3.33 1.98 0.25", "Se -1.91 1.44 2.40", "Se -1.56 0.90 -1.18"]}, "run_times": ["relaxation with r²SCAN+rVV10 in our DFT code (3 atoms): 7 s on 8 vCPUs (AMD EPYC).", "starting structures, relaxed by the learned potential PET-MAD-S 1.6 (81 atoms): 41 s on 4 vCPUs (AMD EPYC).", "r²SCAN+rVV10 relaxations in our DFT code, with searches for lower electronic states, 13 runs (81 to 82 atoms): 140 to 1,115 s each on 16 vCPUs (AMD EPYC, Intel Xeon).", "a search for resting places and paths, by the learned potential PET-MAD-S 1.6 (82 atoms): 1,578 s on 8 vCPUs (AMD EPYC).", "r²SCAN+rVV10 climbing elastic band in our DFT code, with a search for lower electronic states at its top, 4 runs (82 atoms): 2,378 to 5,564 s each on 16 vCPUs (AMD EPYC).", "single points in our DFT code, with searches for lower electronic states, by r²SCAN+rVV10, rev-vdW-DF2, RPBE, 5 runs (1 to 82 atoms): 35 to 987 s each on 16 vCPUs (AMD EPYC).", "HSE06+rVV10 single point in our DFT code, started from r²SCAN+rVV10's, with searches for lower electronic states, 4 runs (1 to 82 atoms): 17 to 65 s each on one H200.", "single points in our DFT code, with searches for lower electronic states, by r²SCAN+rVV10 (81 atoms): 429 s on 16 vCPUs (AMD EPYC).", "r²SCAN+rVV10 relaxation of the solid metal in our DFT code (2 atoms): 10 s on 8 vCPUs (AMD EPYC)."]}